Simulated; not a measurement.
{"formula": "CaZnF4", "space_group": "Cmc2_1", "property": "band gap", "method": {"name": "HSE06, without phonons or spin–orbit coupling, but for the values that name the coupling", "program": "dft"}, "notes": ["HSE06's band edges were sought on its k-mesh, at points where the ground state's bands lie at or near their edges, and where its own levels pointed to a narrower gap. So a place that symmetry doesn't fix is usually taken from those bands, and is only rough.", "Coordinates of k are in the reciprocal axes of the conventional cell."], "structure": {"cell": {"a": 3.881, "b": 14.765, "c": 5.358}, "sites": [["Ca", "4a", 0, 0.1755, 0], ["Zn", "4a", 0, 0.4172, 0.0588], ["F", "4a", 0, 0.0991, 0.6038], ["F", "4a", 0, 0.2931, 0.2745], ["F", "4a", 0, 0.3305, 0.771], ["F", "4a", 0, 0.4602, 0.4254]], "relaxed_in": "r²SCAN", "starting_structure": "a calculated one from the Alexandria database"}, "values": {"band_gap_eV": 6.88, "gap_type": "indirect", "valence_top_at": "near k = (0.5, 0.1, 0.2)", "conduction_bottom_at": "Γ", "least_direct_gap_eV": 7.18, "least_direct_gap_at": "Γ", "band_gap_with_spin_orbit_eV": 6.87}, "ground_state": {"method": "r²SCAN", "program": "dft", "energy_above_hull_meV_per_atom": 64, "band_gap_eV": 5.11, "magnetic_order": "none"}, "notes_on_the_results": {"notes": ["The gap with spin–orbit coupling is HSE06's, less the 0.01 eV that the coupling takes from the gap in r²SCAN on this structure.", "The remaining notes are on the crystal's structure and ground state.", "Another structure of this formula, a measured one (COD 1529060) in space group I4_1/a, lies 52 meV per atom below the crystal."], "on_the_method": {"known_error": "In our tests on 19 halides to which it gave over 6 eV, HSE06 was 2 eV narrower than the measured gap on average."}}, "run_times": {"this_property": ["HSE06 single point with band energies (12 atoms, 36 k-points, bands at 2 k-points): 36 s on 16 vCPUs (Intel Xeon).", "r²SCAN+SOC single point with band energies (12 atoms, 72 k-points, with a search for the band edges over many further k-points): 33 s on 16 vCPUs (Intel Xeon).", "Together these used 18 vCPU-minutes.", "Of these, the runs added for a study of the band edges with spin–orbit coupling (methods run: r²SCAN+SOC) used 8.8 vCPU-minutes.", "A calculation may also rest on runs that weren't added for it."]}}